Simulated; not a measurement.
{"formula": "Ba(NH3)(BH4)2", "space_group": "Pnma", "property": "surface energy and band edges", "of": {"face": "(1 0 1)", "termination": "2 H, with half a plane of H at 0.18 Å and H at 0.49 Å beneath it as cut"}, "method": {"name": "r²SCAN on a slab, with HSE06 for the band edges that are marked so", "program": "dft", "known_error": "In our tests on ten faces, ionisation energies were on average 0.4 eV off in HSE06 and 0.8 in r²SCAN, and up to 1.1 and 1.7 too low (MgO), and seven faces' affinities 0.3 and 0.4 eV off on average, and up to 0.9 and 1.2; the surface energy is untested."}, "notes": ["The band edges are the crystal's own, and leave out the face's states in the gap.", "The cut isn't flat, but goes round some atoms.", "The cut breaks 7.6 Ba–H (2.76 to 2.94 Å) bonds per nm², for the two new faces together.", "The slab is bare and stoichiometric. A learned potential (PET-OMat) chose its cut and starting positions, from which r²SCAN relaxed it, with its middle held. A reconstruction may have been missed.", "The remaining notes are on the crystal's structure and ground state.", "The gap in r²SCAN is typically 20 to 30% too narrow, by our tests."], "caution": "Some of these results are doubtful; see the notes after them.", "structure": {"cell": {"a": 12.733, "b": 5.007, "c": 9.178}, "sites": [["Ba", "4c", 0.1598, 0.25, 0.073], ["B", "4c", 0.228, 0.25, 0.3921], ["B", "4c", 0.4737, 0.25, 0.6603], ["N", "4c", 0.3813, 0.25, 0.0568], ["H", "4c", 0.1334, 0.25, 0.3718], ["H", "4c", 0.244, 0.25, 0.5233], ["H", "4c", 0.3921, 0.25, 0.7296], ["H", "4c", 0.4032, 0.25, 0.9504], ["H", "4c", 0.4503, 0.25, 0.5306], ["H", "8d", 0.0248, 0.0498, 0.8136], ["H", "8d", 0.0852, 0.5877, 0.6039], ["H", "8d", 0.2328, 0.5518, 0.835]], "relaxed_in": "r²SCAN", "starting_structure": "a measured one from the Crystallography Open Database", "slab": {"atoms": 180, "thickness_A": 22.3, "surface_cell": {"a": 5.01, "b": 15.7, "gamma": 90.0}}}, "values": {"surface_energy_J_per_m2": 0.18, "ionisation_energy_eV": 7.11, "electron_affinity_eV": 0.76, "ionisation_energy_hse06_eV": 7.8, "electron_affinity_hse06_eV": 0.52, "gap_at_face_eV": 5.39, "filled_surface_states_above_valence_top_eV": 0.48, "empty_surface_states_below_conduction_bottom_eV": 0.47, "tensile_surface_stress_averaged_over_directions_N_per_m": 0.0, "outer_atoms_move_out_from_slab_middle_A": {"H": -0.01}}, "ground_state": {"method": "r²SCAN", "program": "dft", "energy_above_hull_meV_per_atom": 0, "magnetic_order": "none"}, "notes_on_the_results": {"notes": ["Relaxing moves H atoms by up to 1.1 Å, so the values are of a face that has rearranged, and may no longer end as it was cut.", "The lowest of the face's empty states lies only 1.23 eV under the vacuum level, and so may reach well outside the face.", "The gap is wider than any in our tests, so the band edges may be off by more than in those.", "The remaining notes are on the crystal's structure and ground state.", "Its volume ends 5% smaller than in the measured structure from which it began, which is beyond the usual error.", "The crystal's relaxation began in space group P2_12_12_1 with 60 atoms in the primitive cell, and ended within 0.03 Å of the higher symmetry of space group Pnma."]}, "run_times": {"this_property": ["The learned potential PET-OMat, first guess at the structure, which DFT may not use (60 atoms): 11 s on 4 vCPUs (Intel Xeon).", "The learned potential PET-OMat, screening and relaxations of candidate slabs, 4 runs: from 10 min (at most 128 atoms, 1 face) to 36 min (at most 200 atoms, 8 faces) on 16 vCPUs, summing to 71 min.", "r²SCAN relaxation in a fixed cell, 6 runs (8 k-points, cell with vacuum): from 22 s (120 atoms, 4 steps) to 2.4 min (120 atoms, 15 steps) on 16 vCPUs, summing to 6.8 min.", "r²SCAN single point, 12 runs: from 8 s (60 atoms, 6 k-points, cell with vacuum) to 61 s (180 atoms, 8 k-points, cell with vacuum) on 16 vCPUs, summing to 4.6 min.", "r²SCAN single point with band energies, 3 runs (bands at 18 k-points, cell with vacuum): from 54 s (120 atoms, 12 k-points) to 2.9 min (180 atoms, 8 k-points) on 16 vCPUs (Intel Xeon), summing to 6.2 min.", "r²SCAN single point with band energies, 2 runs (60 atoms, bands at 1 k-point): 26 s (8 k-points) and 37 s (16 k-points) on 4 vCPUs (Intel Xeon).", "HSE06 single point with band energies (60 atoms, 8 k-points, bands at 5 k-points): 48 s on 16 vCPUs (Intel Xeon).", "HSE06 single point, 3 runs (cell with vacuum): from 32 s (60 atoms, 6 k-points) to 42 s (120 atoms, 3 k-points) on 16 vCPUs (AMD EPYC), summing to 1.8 min.", "Together these used 24 vCPU-hours.", "These runs were for 3 cuts of its faces together."]}}